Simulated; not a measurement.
{"formula": "K2Mn(SO4)2·2H2O", "space_group": "P-1", "property": "surface energy and band edges", "of": {"face": "(1 0 3)", "termination": "O4H, with OH at 0.31 Å beneath it as cut"}, "method": {"name": "r²SCAN+U (U = 1.7 eV on Mn) on a slab, with HSE06 for the band edges that are marked so", "program": "dft", "known_error": "Magnets with a gap are untested, and on ten faces of other crystals ionisation energies were on average 0.8 eV too low in r²SCAN and 0.4 eV off in HSE06, and up to 1.7 and 1.1 too low. No slab in those tests had a U."}, "notes": ["The slab was started in the crystal's magnetic order, and no other was tried at the face.", "The band edges are the crystal's own, and leave out the face's states in the gap.", "The moments are sizes, for each element's outermost atoms, however deep those lie. Each is within a sphere whose radius is about 0.4 of its atom's shortest bond, so a change in that bond at the face changes the value by that alone.", "With a U, the d or f electrons at a face may have several states, and no other was sought.", "The slab is bare and stoichiometric. A learned potential (PET-OMat) chose its cut and starting positions, from which r²SCAN+U relaxed it, with its middle held. A reconstruction may have been missed.", "The remaining notes are on the crystal's structure and ground state.", "In our tests on oxides of divalent Mn or Ni, the gap in r²SCAN with a U was mostly too narrow, by up to 1.8 eV.", "r²SCAN+U can choose the wrong magnetic order, or give one to a crystal that really has none."], "caution": "Some of these results are doubtful; see the notes after them.", "values": {"surface_energy_J_per_m2": 0.3, "ionisation_energy_eV": 6.08, "electron_affinity_eV": 1.28, "ionisation_energy_hse06_eV": 6.84, "electron_affinity_hse06_eV": 0.94, "gap_at_face_eV": 4.27, "filled_surface_states_above_valence_top_eV": 0.29, "empty_surface_states_below_conduction_bottom_eV": 0.24, "tensile_surface_stress_averaged_over_directions_N_per_m": 0.5, "outer_atoms_move_out_from_slab_middle_A": {"O": {"least": -0.09, "greatest": 0.02}, "H": 0.58}, "moment_within_spheres_of_topmost_atoms_μB": {"Mn": 4.17}, "their_moment_within_spheres_in_the_crystal_μB": {"Mn": 4.29}}, "structure": {"cell": {"a": 6.543, "b": 7.312, "c": 10.693, "alpha": 72.76, "beta": 74.07, "gamma": 69.93}, "sites": [["K", "2i", 0.2102, 0.249, 0.0994], ["K", "2i", 0.2635, 0.733, 0.43], ["Mn", "2i", 0.2465, 0.0321, 0.7496], ["H", "2i", 0.1616, 0.4315, 0.7173], ["H", "2i", 0.2638, 0.6563, 0.8612], ["H", "2i", 0.3694, 0.6769, 0.7082], ["H", "2i", 0.3659, 0.3355, 0.7923], ["S", "2i", 0.2559, 0.7748, 0.075], ["S", "2i", 0.2679, 0.2274, 0.4138], ["O", "2i", 0.0746, 0.3693, 0.36], ["O", "2i", 0.1113, 0.8752, 0.1846], ["O", "2i", 0.142, 0.6585, 0.0417], ["O", "2i", 0.1903, 0.1068, 0.5468], ["O", "2i", 0.235, 0.7271, 0.7721], ["O", "2i", 0.2931, 0.3187, 0.729], ["O", "2i", 0.3087, 0.9327, 0.9558], ["O", "2i", 0.3929, 0.087, 0.323], ["O", "2i", 0.4165, 0.3324, 0.4255], ["O", "2i", 0.4646, 0.6446, 0.1184]], "relaxed_in": "r²SCAN+U (U = 1.7 eV on Mn)", "starting_structure": "a measured one from the Crystallography Open Database", "slab": {"atoms": 228, "thickness_A": 19.2, "surface_cell": {"a": 7.31, "b": 19.64, "gamma": 79.0}}}, "ground_state": {"method": "r²SCAN+U", "program": "dft", "energy_above_hull_meV_per_atom": 0, "magnetic_order": "antiferromagnetic"}, "notes_on_the_results": {"notes": ["Relaxing moves H atoms by up to 1.6 Å, so the values are of a face that has rearranged, and may no longer end as it was cut.", "The cut breaks 7.1 K–O (2.73 to 2.98 Å) and 2.8 Mn–O (2.18 to 2.21 Å) bonds per nm², besides 4.3 H···O (1.71 to 1.91 Å) hydrogen bonds, for the two new faces together."]}, "run_times": {"this_property": ["The learned potential PET-OMat, first guess at the structure, which DFT may not use (38 atoms): 12 s on 4 vCPUs (Intel Xeon).", "The learned potential PET-OMat, screening and relaxations of candidate slabs, 5 runs: from 9 s (at most 96 atoms) to 16 min (at most 200 atoms, 9 faces) on 16 vCPUs, summing to 34 min.", "r²SCAN+U relaxation in a fixed cell, 7 runs (spin-polarised, cell with vacuum): from 2.0 min (76 atoms, 6 k-points, 7 steps) to 9.4 min (228 atoms, 3 k-points, 6 steps) on 16 vCPUs (Intel Xeon), summing to 32 min.", "r²SCAN+U single point, 13 runs (spin-polarised): from 19 s (38 atoms, 24 k-points) to 7.7 min (228 atoms, 6 k-points, cell with vacuum) on 16 vCPUs (Intel Xeon), summing to 24 min.", "r²SCAN+U single point with band energies, 5 runs (spin-polarised): from 12 s (38 atoms, 18 k-points, bands at 1 k-point) to 15 min (228 atoms, 6 k-points, bands at 11 k-points, cell with vacuum) on 16 vCPUs (Intel Xeon), summing to 28 min.", "HSE06 single point with band energies (38 atoms, 18 k-points, bands at 3 k-points, spin-polarised): 1.9 min on 16 vCPUs (Intel Xeon).", "HSE06 single point, 3 runs (spin-polarised, cell with vacuum): from 2.6 min (76 atoms, 4 k-points) to 7.2 min (152 atoms, 2 k-points) on 16 vCPUs (Intel Xeon), summing to 14 min.", "Together these used 36 vCPU-hours.", "These runs were for 4 cuts of its faces together."]}}